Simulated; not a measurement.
{"formula": "Sr2CuWO6", "space_group": "C2/m", "property": "effective masses", "method": {"name": "r²SCAN without spin–orbit coupling or phonons, as the bare bands' conductivity masses, averaged over each edge's carriers at 300 K", "program": "The DFT code and BoltzTraP2 26.3.1"}, "notes": ["A carrier's mass is the harmonic mean over directions.", "The distance to the next band is the least at one k-point, among the states within 0.1 eV of the edge.", "The moments are held in their order, which a real crystal may have lost at 300 K. Another order, even of nearly the same energy, can halve or double a heavy mass.", "Values are capped at 50 mₑ. A heavier mass is only rough, and the interpolation's noise can make it far too light.", "The remaining notes are on the crystal's structure and ground state.", "r²SCAN can choose the wrong magnetic order, or give one to a crystal that really has none."], "caution": "Some of these results are doubtful; see the notes after them.", "structure": {"cell": {"a": 10.057, "b": 5.43, "c": 5.466, "beta": 122.98}, "sites": [["Sr", "4i", 0.2503, 0, 0.7395], ["Cu", "2a", 0, 0, 0], ["W", "2d", 0, 0.5, 0.5], ["O", "4i", 0.2774, 0, 0.2181], ["O", "8j", 0.0315, 0.2517, 0.2853]], "relaxed_in": "r²SCAN", "starting_structure": "a calculated one from the Alexandria database"}, "values": {"electron_mass_mₑ": 4.1, "electron_masses_by_direction_mₑ": {"along c": 2.5, "along b": 3.2, "normal to the bc plane": "over 50"}, "electron_density_of_states_mass_mₑ": 8.3, "effective_density_of_conduction_states_at_300_K_per_cm3": 6e+20, "distance_to_the_next_conduction_band_of_its_spin_eV": 1.4, "hole_mass_mₑ": 2.2, "hole_masses_by_direction_mₑ": {"at 3° from the normal to the bc plane": 0.97, "along b": 6.2, "at 3° from c": 6.5}, "hole_density_of_states_mass_mₑ": 4.8, "effective_density_of_valence_states_at_300_K_per_cm3": 2.7e+20, "distance_to_the_next_valence_band_of_its_spin_eV": 0.48}, "ground_state": {"method": "r²SCAN", "program": "dft", "energy_above_hull_meV_per_atom": 27, "magnetic_order": "antiferromagnetic"}, "notes_on_the_results": {"notes": ["Electrons: 2.47 mₑ along c, 3.18 along b and 56 normal to the bc plane, with a harmonic mean of 4.07. Their density-of-states mass, with all bands and valleys, is 8.31 mₑ. At the edge's own wavevector, the next band of its spin lies 1.68 eV higher. Among the states within 0.1 eV of the edge, that vertical distance falls to about 1.40 eV.", "The gap of these bands, 1.25 eV, is well under HSE06's, 3.85, but HSE06 can overstate the gaps of such compounds, so either may be the nearer.", "The magnetic cell is twice as large as the crystal's primitive cell. That folds the bands, so the next band can be the same one, brought from another wavevector.", "The remaining notes are on the crystal's structure and ground state.", "Without a U, the gap in r²SCAN of a compound with moments on an open d shell can be several times too narrow."], "on_the_method": {"known_error": "We have no test on magnets or on bands as narrow as its electrons', whose masses depend strongly on the functional, and whose real carriers often hop as small polarons."}}, "run_times": {"this_property": ["r²SCAN single point with band energies, 6 runs (20 atoms, 192 k-points, spin-polarised): from 24 s (bands at 1 k-point) to 2.6 min (bands at 320 k-points) on 16 vCPUs (Intel Xeon), summing to 6.8 min.", "BoltzTraP2, band interpolation and Boltzmann transport (20 atoms, 4 bands, 581 irreducible k-points): 8 s on 4 vCPUs (AMD EPYC).", "Together these used 1.8 vCPU-hours."]}}